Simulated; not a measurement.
{"formula": "CsAgCl2", "space_group": "Cmcm", "property": "point defect", "of": {"defect": "interstitial Cl"}, "method": {"name": "HSE06 supercell at one k-point, with the atoms held where r²SCAN+rVV10 left them after a search in PBEsol, and corrected for its size", "program": "VASP 6.6.1, with our DFT code for the band gap and the permittivities, and pydefect 0.10.1 for the correction", "known_error": "This sort of defect wasn't checked systematically, but donors' levels deeper than 0.1 eV were 0.3 eV from measured ones on average, and anion vacancies' 0.5 eV; it binds localised holes less deeply than our study in r²SCAN, by up to 2 eV in the widest gaps."}, "notes": ["Charges from +1 to −1 were calculated, in a supercell of 48 atoms whose images lie 11.2 Å apart. There, at one mean-value k-point, away from Γ, VASP relaxed ten defect structures with PBEsol, and then, with r²SCAN+rVV10, the best at each charge that the defect held. A relaxation stops, often at its first step in the second functional, once it is predicted to gain under 4 meV more in the first or 8 meV in the second, and that gain is counted. One that runs out of steps may have up to 50 meV left. The size correction (after Kumagai and Oba) uses a static permittivity of 6.0 to 9.3 by axis.", "Each charge's spin was chosen at a k-point that splits degenerate levels, and in PBEsol unless another came close there, so a higher one may be the true one. Only its likeliest places were calculated, so a lower one may have been missed. Only the nearest neighbours are listed, so longer bonds may be left out.", "The remaining notes are on the crystal's structure and ground state.", "r²SCAN+rVV10 puts Cu's and Ag's filled d levels too high, so such a compound's gap is typically 1 to 2 eV too narrow, and can close."], "caution": "Some of these results are doubtful; see the notes after them.", "values": {"host_band_gap_eV": 3.79, "stable_charges": [0, -1], "further_charges_may_be_stable": true, "transition_levels": [{"charges": "0/-1", "above_valence_band_eV": 1.03, "below_conduction_band_eV": 2.76}]}, "structure": {"cell": {"a": 4.348, "b": 19.109, "c": 5.576}, "sites": [["Cs", "4c", 0, 0.0838, 0.25], ["Ag", "4c", 0, 0.3007, 0.25], ["Cl", "4c", 0, 0.4325, 0.25], ["Cl", "4c", 0, 0.724, 0.25]], "relaxed_in": "r²SCAN+rVV10", "starting_structure": "a measured one from the Crystallography Open Database"}, "ground_state": {"method": "r²SCAN+rVV10", "program": "our DFT code", "energy_above_hull_meV_per_atom": 0, "magnetic_order": "none"}, "notes_on_the_results": {"notes": ["VASP then ran HSE06 on three of the defect's structures and on the perfect cell, with the atoms held. Those are the states that were stable in r²SCAN or might become so, and the hybrid hasn't tested any other charge. The valence-band top is the perfect cell's highest level, moved by r²SCAN's step from its k-point to the true top, and the gap of 3.8 eV is HSE06's by our DFT code.", "As the Fermi level rises through the gap, the defect's charge goes from 0 to −1. (0/−1) lies 1.03 eV above the valence-band top and 2.76 eV below the conduction-band bottom. No positive state was found to be stable in the gap (but no starting structure put a second hole into the first one's distortion).", "Counting from the valence-band top, the study from r²SCAN+rVV10's energies, in the same gap, has (0/−1) at 1.72 eV. That study's energy at a charge of 0 isn't plain r²SCAN's, whose self-interaction tends to spread a carrier. The trapped hole's energy is taken from its orbital, as calculated in the same structure without that carrier.", "At a charge of −1, it has 2 Ag at 2.59 Å, 3 Cs at 3.14 to 3.59 Å and 2 Cl at 3.15 Å, and 2 Cl atoms have moved 0.7 to 0.8 Å away from it. At a charge of 0, with one unpaired electron and 76% of the atoms' spin on one Ag and two Cl, it has 2 Ag at 2.38 to 2.74 Å and 2 Cs at 3.22 Å, and one Cl atom has moved 1.0 Å away from it.", "With self-interaction taken out, the study in r²SCAN traps a hole 1.72 eV from the valence-band top, at a charge of 0. Methods can differ by half an eV or more on such a carrier, even on one structure.", "HSE06 often makes so wide a gap too narrow, by a few tenths of an eV or, in the widest, by over 2 eV, so levels may lie further from one edge or both than is given, and one just inside the true gap may be missed."]}, "run_times": {"this_property": ["Our DFT code, r²SCAN single point, 2 runs (8 atoms): 7 s (40 k-points) and 11 s (160 k-points) on 4 vCPUs (AMD EPYC).", "Our DFT code, r²SCAN single point with band energies, 4 runs (8 atoms, 40 k-points): from 6 s (bands at 10 k-points) to 14 s (bands at 76 k-points) on 4 vCPUs (AMD EPYC), summing to 37 s.", "Our DFT code, HSE06 single point with band energies (8 atoms, 48 k-points, bands at 1 k-point): 39 s on 16 vCPUs (Intel Xeon).", "Our DFT code, r²SCAN single point with band energies (8 atoms, 100 k-points, bands at 4 k-points): 12 s on 4 vCPUs (Intel Xeon).", "Our DFT code, r²SCAN DFPT Γ-point phonons, permittivity and Born charges with their ground state (8 atoms, 40 k-points, further k-points of its own for the field's response): 38 s on 16 vCPUs (Intel Xeon).", "pydefect, finite-size charge corrections, 18 runs: 1 to 3 s each on 4 vCPUs, summing to 45 s.", "Its runs, timed or not, include those on the perfect crystal, and the semilocal search for the defect's structures."]}}